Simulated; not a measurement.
{"formula": "LaSF", "space_group": "Pnma", "property": "relaxed structure and formation energy", "method": {"name": "r²SCAN", "program": "dft", "known_error": "On oxides and halides in our tests, it missed measured formation enthalpies by 0.07 eV per atom and volumes by 1% on average. Its competing phases and elements may have used any of our builds. Put on one zero, their energies agreed within 0.13 meV per atom in nine of ten, but about one magnetic run in fifty ended in another state."}, "notes": ["A learned potential took the relaxation's first steps, and DFT finished it. No distortion of lower symmetry was looked for, except any that an order of spins or orbitals brings, so the crystal may be unstable against one.", "The hull is built from a list of measured and predicted phases of these elements, in the same method. Most of those were relaxed by a learned potential and then loosely by DFT, which in a few left the potential's cell as it was.", "The formation energy is relative to double hcp La, orthorhombic S₈ and F₂ molecules.", "The gap in r²SCAN is typically 20 to 30% too narrow, by our tests."], "structure": {"cell": {"a": 6.942, "b": 4.221, "c": 9.304}, "sites": [["La", "4c", 0.2313, 0.25, 0.0655], ["S", "4c", 0.1347, 0.25, 0.3691], ["F", "4c", 0.4528, 0.25, 0.5946]], "relaxed_in": "r²SCAN", "before_relaxation": {"source": "a calculated one from the Alexandria database", "space_group": "Pnma", "cell": {"a": 6.987, "b": 4.239, "c": 9.257}, "sites": [["La", "4c", 0.2325, 0.25, 0.064], ["S", "4c", 0.1318, 0.25, 0.3695], ["F", "4c", 0.4517, 0.25, 0.5947]]}}, "values": {"formation_energy_eV_per_atom": -3.322, "energy_above_hull_meV_per_atom": 136, "cohesive_energy_eV_per_atom": 5.91, "band_gap_eV": 3.39, "gap_is_direct": false, "least_direct_gap_eV": 3.42, "density_g_per_cm3": 4.63, "volume_Å3_per_atom": 22.72, "magnetic_order": "none", "dimensions_of_bonding": 3, "is_polar": false, "nearest_neighbours_Å": {"La–F": 2.44, "La–S": 2.87}, "neighbours": {"La": "3 F (1 at 2.44 and 2 at 2.48 Å) and 4 S (1 at 2.87, 1 at 2.90 and 2 at 2.94 Å)", "S": "4 La (1 at 2.87, 1 at 2.90 and 2 at 2.94 Å)", "F": "3 La (1 at 2.44 and 2 at 2.48 Å)"}, "lowest_mixture_of_other_formulas": [{"formula": "La2SF4", "space_group": "R-3m", "share_of_atoms": 0.583, "formation_energy_eV_per_atom": -4.058, "structure_is_from": "OQMD"}, {"formula": "La2S3", "space_group": "Pnma", "share_of_atoms": 0.417, "formation_energy_eV_per_atom": -2.517, "structure_is_from": "the Materials Project"}], "energy_above_that_mixture_meV_per_atom": 94}, "measured": ["Measured on LaSF (P4/nmm): band gap 2.8 eV (optical absorption edge).", "Measured on LaSF (tetragonal PbFCl type, P4/nmm): density 5.54 g/cm³ (X-ray density).", "Measured on LaSF (tetragonal PbFCl type, P4/nmm): density 5.581 g/cm³ (X-ray density).", "Measured on LaSF (tetragonal PbFCl type, P4/nmm): density 5.54 g/cm³ (298 K, directly measured, not X-ray).", "Measured on LaSF (tetragonal, PbFCl type, P4/nmm): optical gap 3.0 eV (diffuse reflectance).", "Measured on LaSF (P4/nmm): volume 18.96 Å³/atom (diffraction)."], "notes_on_the_results": {"notes": ["Through its 4 S and 3 F, La shares edges with 6 La, and corners with 6 La.", "The crystal lies 136 meV per atom above another structure of this formula, a measured one (COD 1521890) in space group P4/nmm. That structure has a formation energy of −3.459 eV per atom and 19.1 Å³ per atom, and is listed with 6 atoms in its primitive cell. On its own mesh of k-points, that structure's gap is 1.9 eV in r²SCAN.", "No moments survive from a start with parallel spins.", "The band gap is indirect, from a point near k = (0, 0.35, 0) to Γ. The least direct gap lies at a point near k = (0, 0.38, 0). Here k is in the reciprocal axes of the conventional cell."]}, "run_times": {"relaxation_and_ground_state": ["The learned potential PET-MAD, first guess at the structure, which DFT may not use (12 atoms): 11 s on 4 vCPUs (Intel Xeon).", "r²SCAN single point, 2 runs (12 atoms): 10 s (36 k-points, spin-polarised) and 11 s (144 k-points) on 4 vCPUs (AMD EPYC).", "r²SCAN relaxation (12 atoms, 36 k-points, 5 steps): 10 s on 4 vCPUs (AMD EPYC).", "r²SCAN single point with band energies (12 atoms, 36 k-points, bands at 70 k-points): 20 s on 16 vCPUs (Intel Xeon).", "r²SCAN single point with band energies (12 atoms, 36 k-points, bands at 11 k-points): 20 s on 4 vCPUs (Intel Xeon).", "Together these used 9.5 vCPU-minutes."]}}